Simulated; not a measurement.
{"formula": "Fe3VSe4", "space_group": "P-4", "property": "electric field gradients and quadrupole couplings", "method": {"name": "r²SCAN", "program": "dft", "known_error": "In our tests on 74 crystals, none a known magnet or with a U, 83 quadrupole couplings lay typically 10% from the measured ones, but small ones can be far off, and in four salts with nearly degenerate d orbitals Fe's Mössbauer splittings were mostly 1.6 to 3 times too large."}, "notes": ["The gradients are for atoms at rest. Vzz is the tensor's principal value of largest size. A coupling is the size of eQVzz/h, for the isotope's tabulated quadrupole moment Q (Stone, IAEA, INDC(NDS)-0833, 2021). A site's number counts its element's sites in the structure's order.", "The gradients are those of the magnetic state, whose order, uneven filling of the orbitals or slight distortion can give a site a gradient or an asymmetry that the structure's symmetry forbids. Where it makes a site's atoms differ, the largest is given. An NQR line leaves out the hyperfine field of that order, which would split it.", "The remaining notes are on the crystal's structure and ground state.", "r²SCAN's large moments can open a gap in a chalcogenide or pnictide of Fe, Co or Ni that is really a metal, as FeSe is, though a real gap may also be over twice as wide.", "r²SCAN can choose the wrong magnetic order, or give one to a crystal that really has none.", "r²SCAN puts the magnetic metals Cr, Fe and Co too low in energy beside many of their compounds, so this crystal's energy above the hull may be too high."], "caution": "The crystal's structure or ground state is in some doubt; see the notes after the results.", "structure": {"cell": {"a": 5.622, "c": 5.529}, "sites": [["Fe", "1a", 0, 0, 0], ["Fe", "2g", 0, 0.5, 0.4799], ["V", "1b", 0, 0, 0.5], ["Se", "4h", 0.2412, 0.2599, 0.7491]], "relaxed_in": "r²SCAN", "starting_structure": "a calculated one from the Alexandria database"}, "values": {"sites": {"Fe1": {"Vzz_1e21_V_per_m2": -5.26, "asymmetry": 0.0}, "Fe2": {"Vzz_1e21_V_per_m2": -5.2, "asymmetry": 0.14}, "V": {"Vzz_1e21_V_per_m2": -0.088, "asymmetry": 0.0, "Vzz_axis": "along c", "isotope": "51V", "quadrupole_coupling_size_MHz": 0.111, "highest_NQR_line_MHz": 0.024}, "Se": {"Vzz_1e21_V_per_m2": -5.22, "asymmetry": 0.22}}}, "ground_state": {"method": "r²SCAN", "program": "dft", "energy_above_hull_meV_per_atom": 70, "magnetic_order": "antiferromagnetic"}, "notes_on_the_results": {"notes": ["By Löwdin's projections, V's d orbitals hold 4.03 electrons, and dxy + dx²−y² − (dxz + dyz)/2 − dz² is +0.01, with z along the axis of Vzz. These counts move charge from anions to cations, so they compare only between sites with like neighbours, and to about 0.03 electron. A positive imbalance makes Vzz more positive, but uneven p orbitals, which aren't counted, often outweigh it.", "The remaining notes are on the crystal's structure and ground state.", "The crystal's relaxation began in space group P-43m with 8 atoms in the primitive cell, and didn't keep that symmetry.", "Against the structure on which the magnetic orders were first compared, the lowest one's relaxation strains the crystal by up to 1.7% and shifts atoms by up to 0.11 Å."]}, "run_times": {"this_property": ["r²SCAN single point with electric field gradients (16 atoms, 128 k-points, spin-polarised): 82 s on 16 vCPUs (AMD EPYC).", "r²SCAN single point (16 atoms, 128 k-points, spin-polarised): 1.8 min on 16 vCPUs (AMD EPYC).", "Together these used 51 vCPU-minutes."]}}